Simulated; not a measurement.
{"series": "cyclo[C(CH2CH3)(SiH)CHCHCHCH]*, on the clean faces of conductors", "what_changes": "the face", "about": "These values are gathered from the members' own records, and the series may have further members that aren't given here. A pair of members is compared in the methods that have both. The methods disagree on it if two put it in opposite orders, each by more than any stated margin, and it's otherwise too close to tell if one is within that margin. Signs are counted likewise. A percentage is null where the mean size is within the margin. Agreement between methods doesn't show that they're right.", "quantities": [{"quantity": "the energy of 7 CH4(g) + SiH4(g) → cyclo[C(CH2CH3)(SiH)CHCHCHCH]* + 11 H2(g), in eV", "methods_and_checks": ["Plane-wave PAW DFT. rev-vdW-DF2 made the structures and vibrations, from starts that learned potentials proposed, and r²SCAN+rVV10, optB88-vdW and RPBE are single points on those structures. optB88-vdW is close kin to rev-vdW-DF2, so their agreement shows little, and RPBE has no dispersion, so it binds large fragments too weakly. A star marks what is adsorbed. Each fragment is alone in its cell on a clean face, where a film that grows is crowded and rough. Energies are electronic, with no zero-point energy unless they say so. Against 9 binding energies of H, O and small molecules on Ru, Rh and Ir, derived from measurements, the mean absolute error was 0.33 eV (29% of the mean size) in rev-vdW-DF2, 0.49 (43%) in r²SCAN+rVV10, 0.33 (29%) in optB88-vdW and 0.29 (25%) in RPBE. In rev-vdW-DF2, all of them were too strong. RPBE's error is mostly that of NH₃ and two alkanes, which it binds too weakly or not at all. In rev-vdW-DF2, 7 differences between them of over 0.2 eV (0.61 on average) were 25% off, and 100% had the right sign. So rev-vdW-DF2 missed our pass mark (0.2 eV and 25%, with differences under 50% off and 85% right in sign). Trends between faces are barely tested. No measured case had a halogen, a precursor or a large ligand, or was on Mo or a compound."], "members": [{"member": "CoSi₂(110)", "rev-vdW-DF2": 5.64, "r²SCAN+rVV10": 6.39, "optB88-vdW": 5.6, "RPBE": 8.08}, {"member": "CoSi₂(111)", "rev-vdW-DF2": 5.85, "r²SCAN+rVV10": 6.57, "optB88-vdW": 5.88, "RPBE": 7.99}, {"member": "CsCl-type RuSi(110)", "rev-vdW-DF2": 5.31, "r²SCAN+rVV10": 6.17, "optB88-vdW": 5.55, "RPBE": 8.07}, {"member": "IrSi(011)", "rev-vdW-DF2": 4.65, "r²SCAN+rVV10": 5.22, "optB88-vdW": 4.87, "RPBE": 7.28}, {"member": "NiSi(010)", "rev-vdW-DF2": 4.74, "r²SCAN+rVV10": 5.26, "optB88-vdW": 4.85, "RPBE": 7.34}, {"member": "NiSi(111)", "note": "It moves an atom of the slab by 1.12 Å, so it doesn't simply lie on the face as that was cut.", "rev-vdW-DF2": 5.14, "r²SCAN+rVV10": 5.82, "optB88-vdW": 5.21, "RPBE": 7.48}, {"member": "NiSi₂(111)", "rev-vdW-DF2": 5.89, "r²SCAN+rVV10": 6.67, "optB88-vdW": 5.88, "RPBE": 8.26}, {"member": "δ-Ni₂Si(100)", "rev-vdW-DF2": 4.52, "r²SCAN+rVV10": 5.13, "optB88-vdW": 4.81, "RPBE": 7.13}], "agreement": {"margin": 0.05, "all methods but RPBE": {"on_each_member's_sign": {"agree": 8, "disagree": 0}, "on_each_pair's_order": {"agree": 24, "disagree": 0, "too_close_to_tell": 4}}, "all methods": {"on_each_member's_sign": {"agree": 8, "disagree": 0}, "on_each_pair's_order": {"agree": 22, "disagree": 2, "too_close_to_tell": 4}}, "r²SCAN+rVV10 against rev-vdW-DF2": {"on_each_member's_sign": {"agree": 8, "disagree": 0}, "on_each_pair's_order": {"agree": 26, "disagree": 0, "too_close_to_tell": 2}, "mean_difference": 0.686, "mean_absolute_difference_as_percent_of_the_mean_size": 13.2, "mean_absolute_difference_in_changes_between_members_as_percent_of_their_mean_size": 21.1}, "optB88-vdW against rev-vdW-DF2": {"on_each_member's_sign": {"agree": 8, "disagree": 0}, "on_each_pair's_order": {"agree": 24, "disagree": 0, "too_close_to_tell": 4}, "mean_difference": 0.114, "mean_absolute_difference_as_percent_of_the_mean_size": 2.4, "mean_absolute_difference_in_changes_between_members_as_percent_of_their_mean_size": 22.6}, "RPBE against rev-vdW-DF2": {"on_each_member's_sign": {"agree": 8, "disagree": 0}, "on_each_pair's_order": {"agree": 24, "disagree": 2, "too_close_to_tell": 2}, "mean_difference": 2.49, "mean_absolute_difference_as_percent_of_the_mean_size": 47.7, "mean_absolute_difference_in_changes_between_members_as_percent_of_their_mean_size": 36.1}}}]}